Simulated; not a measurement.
{"material": "amorphous SiO₂/largely crystalline HfO₂ with an oxide layer of 75% Be and 25% Ce", "family": "dipole layers between amorphous silica and largely crystalline hafnia", "design": {"dopant": "Be", "codopant": "Ce", "share": 25}, "added_cations_1e14_per_cm2": {"Be": 5.44, "Ce": 1.81}, "method": "Learned potentials made this structure. NEP89 quenched the two films, and PET-MAD relaxed them, and then, with every mass set to 25 u, melted the middle of the stack at 5000 K, held it at 3200 K for 4.5 ps, cooled it to 1400 K in 9 ps and then to 100 K, and relaxed it. r²SCAN at 500 eV (PAW, Γ point, dipole correction) then relaxed it for up to 12 steps, towards 0.12 eV/Å. Atoms tagged 0 stayed where the potentials put them, and those tagged 2 moved as one body. The undoped stacks' and crystalline oxides' values were calculated beforehand in the DFT code, with the same PAW files. A threshold shift is the vacuum step of a blank, which is the same stack with a layer of HfO₂, less this stack's.", "check_against_measurements": "This method missed its check: for six elements, differences between mean shifts were 0.32 V off, where 0.25 was allowed and predicting no change gives 0.44. That supports a large change's direction, and not its size. The other quantities are unchecked. No measured shift was compared for Be. No measured shift was compared for Ce.", "limits": "There is no silicon channel, gate metal or fixed charge, and the layer was put at the interface by hand. The potentials have no explicit long-range electrostatics. PET-MAD's energies favour large dipoles more than r²SCAN's do, so it probably exaggerates differences between layers. The slab's free faces can set its gap. The melt's height is fixed by an assumed volume for each oxide, which the added thickness mostly repeats.", "note": "This is one small glass. Its step scatters from glass to glass by 0.6 to 1.2 V, depending on the layer, so only the mean of many is a prediction. A state's shares are as the DFT code divides it among the atoms, and another division would give other shares.", "zero_of_the_shifts": "The blank only adds HfO₂ to HfO₂, which should shift nothing, yet its vacuum step lies 0.26 ± 0.05 V from that of the stack with no layer, for an unknown cause. So the zero of these shifts is unsure by about that much, and those from the blank were mostly more negative than the measured ones. This layer's mean shift is negative from the blank and positive from the stack with no layer, so the calculation doesn't show which way it moves a threshold.", "threshold_shift_of_all_cells_V": {"mean": -0.1, "standard_error": 0.067, "cells": 124, "mean_from_the_stack_with_no_layer": 0.153}, "r2SCAN": {"vacuum_step_hafnia_less_silica_eV": -1.351, "slab_gap_eV": 1.163, "highest_filled_state_shares": {"O": 0.91, "Si": 0.03, "Hf": 0.0, "Be": 0.02, "Ce": 0.04}, "lowest_empty_state_shares": {"O": 0.04, "Si": 0.0, "Hf": 0.0, "Be": 0.0, "Ce": 0.96}, "threshold_shift_V": 0.074, "largest_force_left_eV_per_angstrom": 0.097, "dopants": {"Be": {"effective_coordination_number": 3.39, "oxygen_bond_angstrom": 1.587, "share_of_its_oxygens_on_Si": 0.44, "share_of_its_oxygens_on_Hf": 0.67}, "Ce": {"effective_coordination_number": 4.84, "oxygen_bond_angstrom": 2.236, "share_of_its_oxygens_on_Si": 0.55, "share_of_its_oxygens_on_Hf": 0.55}}, "Si_O_Si_bridges": 40, "oxygens_on_one_Si": 16, "O_O_bonds": 0}, "structure_from_the_learned_potentials": {"cell_angstrom": [10.5, 10.5, 28.0], "elements": "O O O O O O Si O Si Si Si O O O O O Si Si Si O O O O O O Si Si Si O O O Si O O O O Si O O O O Si O O O O Si Si O O Si Si O O Si O O O O O Si Si Si Si O O O Si O O O Si O O Hf O O Hf Hf Hf O O O Hf O O O O Hf O O O Hf O O Hf O O O O Hf O Hf O O Hf O O O O O O Hf Hf Hf O Hf Hf O O O Hf Hf O Hf O O O Hf O Hf O O O O O O O O Hf Hf O O Hf O O Be Be O Be O Ce O O O Be Be O O Ce O Be", "tags": "010001100100101110101101100111011110100001101111011100001100000110101010222211121121122122122121222111221222211122111111122211121211212121222211111111111111111111", "positions_angstrom": [[2.609, 7.785, 8.262], [10.205, 7.16, 12.688], [5.663, 5.964, 8.479], [4.306, 8.141, 6.314], [8.296, 1.01, 6.15], [1.322, 9.295, 12.35], [2.354, 5.772, 13.902], [8.242, 5.737, 7.474], [5.286, 4.387, 8.413], [10.284, 2.228, 14.007], [10.488, 8.053, 6.428], [6.395, 3.799, 7.403], [5.954, 2.663, 12.433], [2.153, 3.563, 5.694], [5.503, 3.768, 9.91], [1.155, 9.818, 9.489], [3.358, 1.599, 13.598], [8.825, 5.439, 5.988], [1.268, 8.23, 9.082], [3.838, 4.085, 7.751], [5.065, 1.222, 10.274], [3.076, 2.239, 12.107], [0.274, 1.742, 5.984], [3.451, 6.006, 15.075], [8.92, 3.103, 13.89], [6.728, 1.001, 6.481], [0.624, 3.317, 6.228], [0.253, 6.307, 18.033], [7.876, 6.669, 9.699], [9.423, 0.09, 10.758], [6.477, 1.127, 8.108], [5.79, 0.194, 9.237], [4.72, 0.698, 13.489], [6.964, 9.958, 10.09], [7.542, 1.994, 10.544], [6.797, 8.0, 7.498], [0.49, 3.573, 9.438], [1.538, 8.068, 5.91], [9.853, 0.628, 8.178], [2.889, 5.972, 6.239], [6.051, 10.086, 6.057], [2.085, 3.494, 11.96], [0.523, 1.987, 9.893], [4.785, 4.361, 5.334], [2.198, 0.458, 13.767], [1.742, 4.021, 10.455], [5.991, 2.503, 10.789], [0.015, 0.481, 9.613], [9.567, 6.902, 5.69], [9.756, 4.462, 9.976], [7.866, 0.448, 11.03], [1.053, 7.746, 12.046], [9.976, 4.324, 5.658], [4.895, 9.647, 8.378], [7.15, 6.618, 8.291], [6.222, 2.207, 5.497], [4.64, 8.268, 14.345], [3.209, 2.628, 14.801], [7.487, 4.775, 5.225], [0.604, 3.731, 7.782], [3.409, 4.463, 6.217], [5.507, 8.925, 7.06], [6.265, 3.812, 5.783], [6.24, 1.298, 13.371], [2.359, 7.186, 12.968], [0.049, 7.833, 8.08], [10.112, 0.757, 13.427], [2.859, 7.511, 6.678], [0.7, 3.088, 12.801], [9.984, 9.557, 6.079], [1.203, 7.398, 10.478], [9.77, 0.587, 6.571], [8.907, 3.659, 20.761], [1.914, 8.91, 20.768], [7.158, 10.324, 21.247], [3.658, 1.264, 22.775], [0.056, 7.644, 18.971], [2.751, 9.026, 14.21], [2.062, 3.255, 18.634], [5.409, 2.411, 22.349], [2.775, 4.714, 12.762], [1.793, 6.661, 17.61], [3.663, 8.955, 22.726], [0.316, 0.713, 17.403], [0.847, 5.539, 14.409], [1.91, 6.188, 20.959], [7.16, 6.515, 22.771], [8.954, 10.354, 17.062], [7.159, 5.074, 21.245], [1.91, 3.66, 20.764], [3.7, 2.166, 19.021], [5.412, 3.657, 20.762], [3.659, 10.323, 21.25], [3.8, 9.874, 19.055], [8.909, 8.908, 20.765], [5.608, 8.424, 18.538], [0.161, 6.515, 22.773], [5.408, 0.937, 20.961], [7.16, 1.265, 22.771], [5.797, 9.788, 16.957], [10.014, 7.208, 14.948], [9.746, 6.426, 16.818], [8.908, 2.412, 22.346], [3.661, 3.706, 22.72], [3.864, 7.322, 18.833], [1.912, 7.659, 22.351], [1.91, 0.938, 20.96], [0.159, 1.266, 22.773], [3.661, 6.513, 22.771], [2.306, 4.17, 16.878], [4.934, 7.435, 16.64], [3.654, 4.711, 19.077], [0.159, 10.325, 21.249], [3.66, 5.074, 21.245], [8.839, 8.892, 18.675], [8.138, 2.982, 16.766], [5.434, 3.361, 18.656], [3.716, 5.786, 17.255], [7.169, 4.695, 19.128], [8.258, 8.03, 14.882], [6.151, 5.98, 14.671], [5.41, 7.66, 22.347], [1.91, 2.411, 22.349], [0.159, 8.956, 22.724], [3.757, 0.586, 17.452], [2.137, 1.738, 17.129], [7.366, 7.571, 18.541], [8.909, 0.935, 20.958], [2.133, 8.401, 18.78], [5.408, 8.909, 20.762], [7.13, 0.899, 17.26], [7.162, 10.09, 19.059], [5.41, 6.186, 20.956], [0.074, 4.953, 18.947], [7.157, 8.957, 22.721], [5.343, 1.846, 17.192], [7.16, 3.708, 22.723], [5.338, 4.537, 17.007], [0.156, 3.707, 22.72], [0.159, 5.075, 21.246], [8.91, 7.66, 22.35], [8.91, 6.187, 20.959], [10.459, 10.243, 19.175], [8.715, 3.514, 18.656], [1.082, 8.45, 15.067], [7.911, 4.957, 11.596], [8.444, 5.352, 10.17], [2.059, 2.85, 15.861], [0.493, 2.27, 15.464], [0.849, 0.061, 13.042], [7.279, 0.347, 12.55], [9.55, 4.87, 12.611], [6.73, 1.697, 14.859], [7.242, 2.126, 18.909], [0.064, 2.39, 18.518], [4.886, 6.852, 14.978], [7.464, 6.788, 14.562], [8.548, 5.608, 14.431], [1.745, 9.791, 17.467], [7.014, 3.987, 15.189], [3.618, 9.907, 15.819], [4.899, 8.919, 15.817]]}, "structure_after_r2SCAN": {"cell_angstrom": [10.5, 10.5, 28.0], "elements": "O O O O O O Si O Si Si Si O O O O O Si Si Si O O O O O O Si Si Si O O O Si O O O O Si O O O O Si O O O O Si Si O O Si Si O O Si O O O O O Si Si Si Si O O O Si O O O Si O O Hf O O Hf Hf Hf O O O Hf O O O O Hf O O O Hf O O Hf O O O O Hf O Hf O O Hf O O O O O O Hf Hf Hf O Hf Hf O O O Hf Hf O Hf O O O Hf O Hf O O O O O O O O Hf Hf O O Hf O O Be Be O Be O Ce O O O Be Be O O Ce O Be", "tags": "010001100100101110101101100111011110100001101111011100001100000110101010222211121121122122122121222111221222211122111111122211121211212121222211111111111111111111", "positions_angstrom": [[2.609, 7.785, 8.262], [10.314, 7.359, 12.66], [5.663, 5.964, 8.479], [4.306, 8.141, 6.314], [8.296, 1.01, 6.15], [1.441, 9.478, 12.234], [2.535, 5.942, 13.736], [8.242, 5.737, 7.474], [5.286, 4.387, 8.413], [10.414, 2.401, 13.883], [10.488, 8.053, 6.428], [6.395, 3.799, 7.403], [6.128, 2.7, 12.416], [2.153, 3.563, 5.694], [5.551, 3.75, 9.902], [1.217, 9.862, 9.414], [3.495, 1.764, 13.501], [8.825, 5.439, 5.988], [1.276, 8.266, 9.049], [3.838, 4.085, 7.751], [5.138, 1.199, 10.309], [3.257, 2.392, 11.998], [0.274, 1.742, 5.984], [3.646, 6.209, 14.881], [9.062, 3.285, 13.742], [6.728, 1.001, 6.481], [0.624, 3.317, 6.228], [0.462, 6.522, 17.866], [7.868, 6.654, 9.703], [9.489, 0.054, 10.73], [6.477, 1.127, 8.108], [5.82, 0.174, 9.234], [4.838, 0.826, 13.468], [7.021, 9.933, 10.045], [7.614, 1.966, 10.488], [6.797, 8.0, 7.498], [0.51, 3.592, 9.422], [1.538, 8.068, 5.91], [9.853, 0.628, 8.178], [2.889, 5.972, 6.239], [6.051, 10.086, 6.057], [2.238, 3.628, 11.851], [0.55, 2.011, 9.894], [4.785, 4.361, 5.334], [2.318, 0.646, 13.662], [1.799, 4.086, 10.355], [6.075, 2.492, 10.768], [0.061, 0.502, 9.587], [9.567, 6.902, 5.69], [9.781, 4.492, 9.964], [7.932, 0.418, 10.978], [1.156, 7.926, 11.991], [9.976, 4.324, 5.658], [4.895, 9.647, 8.378], [7.15, 6.618, 8.291], [6.222, 2.207, 5.497], [4.818, 8.5, 14.155], [3.358, 2.827, 14.669], [7.487, 4.775, 5.225], [0.604, 3.731, 7.782], [3.409, 4.463, 6.217], [5.507, 8.925, 7.06], [6.265, 3.812, 5.783], [6.394, 1.324, 13.348], [2.498, 7.361, 12.83], [0.049, 7.833, 8.08], [10.227, 0.924, 13.328], [2.859, 7.511, 6.678], [0.871, 3.235, 12.714], [9.984, 9.557, 6.079], [1.212, 7.463, 10.453], [9.77, 0.587, 6.571], [9.083, 3.908, 20.563], [2.09, 9.159, 20.57], [7.333, 10.573, 21.048], [3.833, 1.513, 22.577], [0.209, 7.907, 18.708], [2.921, 9.213, 14.076], [2.223, 3.517, 18.462], [5.585, 2.66, 22.151], [2.933, 4.886, 12.579], [1.987, 6.91, 17.422], [3.838, 9.204, 22.528], [0.464, 0.988, 17.222], [1.034, 5.675, 14.243], [2.086, 6.437, 20.76], [7.336, 6.764, 22.572], [9.119, 10.63, 16.855], [7.335, 5.323, 21.047], [2.086, 3.909, 20.566], [3.868, 2.415, 18.841], [5.588, 3.906, 20.564], [3.834, 10.572, 21.052], [3.974, 10.122, 18.866], [9.085, 9.157, 20.566], [5.803, 8.68, 18.347], [0.336, 6.763, 22.575], [5.583, 1.186, 20.763], [7.335, 1.514, 22.573], [5.975, 10.014, 16.726], [10.209, 7.353, 14.86], [9.957, 6.42, 16.654], [9.084, 2.66, 22.148], [3.836, 3.955, 22.522], [4.053, 7.579, 18.642], [2.087, 7.908, 22.152], [2.085, 1.187, 20.762], [0.334, 1.515, 22.575], [3.837, 6.762, 22.573], [2.467, 4.422, 16.695], [5.109, 7.658, 16.439], [3.836, 4.96, 18.878], [0.335, 10.574, 21.051], [3.835, 5.323, 21.046], [8.989, 9.191, 18.485], [8.26, 3.385, 16.498], [5.617, 3.59, 18.454], [3.901, 6.023, 17.075], [7.326, 4.94, 18.934], [8.474, 8.218, 14.851], [6.336, 6.246, 14.487], [5.586, 7.909, 22.148], [2.085, 2.66, 22.15], [0.334, 9.205, 22.526], [3.904, 0.837, 17.281], [2.291, 1.999, 16.974], [7.556, 7.828, 18.31], [9.085, 1.184, 20.76], [2.316, 8.652, 18.585], [5.583, 9.157, 20.564], [7.272, 1.131, 16.918], [7.301, 10.331, 18.862], [5.586, 6.435, 20.758], [0.351, 5.201, 18.825], [7.332, 9.206, 22.523], [5.49, 2.082, 17.004], [7.335, 3.957, 22.524], [5.514, 4.758, 16.793], [0.332, 3.956, 22.522], [0.335, 5.324, 21.048], [9.086, 7.909, 22.151], [9.086, 6.436, 20.761], [10.6, 10.52, 18.987], [8.876, 3.787, 18.432], [1.274, 8.593, 14.958], [8.0, 5.007, 11.637], [8.442, 5.344, 10.171], [2.204, 3.09, 15.724], [0.625, 2.468, 15.334], [0.97, 0.226, 12.96], [7.358, 0.33, 12.503], [9.75, 5.047, 12.484], [6.971, 1.684, 14.809], [7.461, 2.375, 18.604], [0.208, 2.674, 18.317], [5.061, 7.096, 14.804], [7.674, 7.003, 14.459], [8.719, 5.79, 14.319], [1.894, 10.07, 17.316], [7.152, 4.245, 14.94], [3.749, 10.075, 15.696], [5.052, 9.135, 15.648]]}, "run_times": ["melt and quench of 2 cells with the learned potential PET-MAD, 64 runs (162 atoms): 1,854 to 4,591 s each on 4 vCPUs (AMD EPYC, Intel Xeon).", "r²SCAN relaxation, 128 runs (162 atoms): 320 to 6,192 s each on 16 vCPUs (AMD EPYC, Intel Xeon).", "HSE06 single point, 4 runs (162 atoms): 455 to 1,738 s each on 16 vCPUs (AMD EPYC, Intel Xeon)."]}